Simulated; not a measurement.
{"formula": "Ca3Ge2As4", "space_group": "P2_1/c", "property": "point defect", "of": {"defect": "Se on As's site", "site": ["As", "4e", 0.0027, 0.5595, 0.7453]}, "method": {"name": "HSE06 supercell at one k-point, with the atoms held where r²SCAN left them after a search in PBEsol, and corrected for its size", "program": "VASP 6.6.1, with our DFT code for the band gap and the permittivities, and pydefect 0.10.1 for the correction"}, "notes": ["Only the nearest neighbours are listed, so longer bonds may be left out."], "caution": "Some of these results are doubtful; see the notes after them.", "structure": {"cell": {"a": 7.311, "b": 17.932, "c": 7.271, "beta": 111.66}, "sites": [["Ca", "4e", 0.2176, 0.1833, 0.0127], ["Ca", "4e", 0.2556, 0.0583, 0.5115], ["Ca", "4e", 0.2627, 0.5616, 0.5022], ["Ge", "4e", 0.2096, 0.6271, 0.0311], ["Ge", "4e", 0.3185, 0.7409, 0.9205], ["As", "4e", 0.0027, 0.5595, 0.7453], ["As", "4e", 0.03, 0.6862, 0.2238], ["As", "4e", 0.4857, 0.1954, 0.7684], ["As", "4e", 0.4946, 0.0659, 0.2526]], "relaxed_in": "r²SCAN", "starting_structure": "a measured one from the Crystallography Open Database"}, "values": {"host_band_gap_eV": 1.22, "stable_charges": [1, -1], "further_charges_may_be_stable": true, "transition_levels": [{"charges": "+1/-1", "above_valence_band_eV": 1.11, "below_conduction_band_eV": 0.11}]}, "ground_state": {"method": "r²SCAN", "program": "our DFT code", "energy_above_hull_meV_per_atom": 0, "magnetic_order": "none"}, "notes_on_the_results": {"notes": ["Charges from +1 to −1 were calculated, in a supercell of 108 atoms whose images lie 12.1 Å apart. There, at one mean-value k-point, away from Γ, VASP relaxed twelve defect structures with PBEsol, and then, with r²SCAN, the best at each charge that the defect held. A relaxation stops, often at its first step in the second functional, once it is predicted to gain under 4 meV more in the first or 8 meV in the second, and that gain is counted. One that runs out of steps may have up to 50 meV left. The size correction (after Kumagai and Oba) uses a static permittivity of 16.3 to 17.7 by axis. Of three sites it is on the one that is lowest at a charge of +1, by 0.49 and 0.57 eV in PBEsol. Its other charges were started only there, and on another site its levels may differ. Of the four sites that As has, only three were calculated.", "VASP then ran HSE06 on four of the defect's structures and on the perfect cell, with the atoms held. Those are the states that were stable in r²SCAN or might become so, and the hybrid hasn't tested any other charge. The valence-band top is the perfect cell's highest level, moved by r²SCAN's step from its k-point to the true top, and the gap of 1.2 eV is HSE06's by our DFT code.", "As the Fermi level rises through the gap, the defect's charge goes from +1 to −1. (+1/−1) lies 1.11 eV above the valence-band top and 0.11 eV below the conduction-band bottom. It takes more than one electron at once, but there the charge 0 lies 0.08 eV higher by a hydrogen-like estimate, so near that a negative U isn't shown.", "Counting from the valence-band top, the study from r²SCAN's energies, in the same gap, has (+1/−1) at 1.02 eV.", "At a charge of +1, it has 1 Ge at 2.49 Å and 1 Ca at 3.02 Å, where As had 1 Ge at 2.40 Å and 1 Ca at 2.97 Å. At a charge of −1, it has 5 Ca at 2.81 to 3.16 Å and 1 Ge at 2.94 Å, where As had 1 Ge at 2.40 Å and 4 Ca at 2.97 to 3.04 Å, and lies 0.5 Å off the site.", "The level (+1/−1) lies so near the conduction-band bottom that the charge −1 may not be stable.", "The remaining notes are on the crystal's structure and ground state.", "At its size, the gap in r²SCAN is typically 20 to 40% too narrow, by our tests, and can be under half the real one."], "on_the_method": {"known_error": "Twenty donors' levels were 0.13 eV from measured ones on average, but the eight deeper than 0.1 eV were 0.3 off and the worst 1.2."}}, "run_times": {"this_property": ["Our DFT code, r²SCAN single point (36 atoms, 12 k-points): 30 s on 4 vCPUs (AMD EPYC).", "Our DFT code, HSE06 single point with band energies (36 atoms, 10 k-points, bands at 2 k-points): 5.3 min on 32 vCPUs (Intel Xeon).", "Our DFT code, r²SCAN single point with band energies (36 atoms, 24 k-points, bands at 4 k-points): 18 s on 16 vCPUs (AMD EPYC).", "Our DFT code, r²SCAN DFPT Γ-point phonons, permittivity and Born charges with their ground state (36 atoms, 24 k-points, 50-point k-mesh for the density and further k-points of its own for the field's response): 17 min on 16 vCPUs (Intel Xeon).", "pydefect, finite-size charge corrections, 28 runs: 2 to 7 s each on 4 vCPUs, summing to 99 s.", "Its runs, timed or not, include those on the perfect crystal, and the semilocal search for the defect's structures."]}}